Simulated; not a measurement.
{"material": "amorphous Si₀.₇Ba₀.₃O₁.₇ on GaN", "family": "amorphous insulators on GaN and silicon carbide", "design": {"channel": "GaN", "host": "Si", "guest": "Ba", "share": 0.3, "nitrogen": 0}, "what": "one periodic stack of amorphous Si₀.₇Ba₀.₃O₁.₇ and GaN(0001), with two interfaces", "formula": "Ba13Ga120H18N120O82Si30", "method": "Quenched from the melt with the learned potential PET-MAD, and partly relaxed in r²SCAN with the channel's inner planes held. The barriers use this stack's line-up, HSE06 edges for the channel, and dielectric-dependent PBE0 edges for the vibrating glass. The channel is two mirrored halves, whose backs are capped with hydrogen and face each other across a gap.", "check_against_measurements": {"summary": "Barriers for holes were compared with 18 photoemission values from three groups, mostly of simple oxides on GaN. A change of insulator within one group's values was 0.63 eV off, against 1.03 eV for predicting no change, but among the metal oxides alone it was hardly better than predicting no change. Barriers for electrons failed the same check (1.6 eV off, no better than no change), and oxynitrides, the interface's own dipole and the other properties are unchecked.", "properties": {"barrier for holes": {"bar": "missed, with an error in a change of 0.63 eV, where 0.5 was allowed and predicting no change gives 1.03", "least_change_taken_as_resolved": "0.65 eV"}}, "failed": {"barrier for electrons": "an error in a change of 1.63 eV, against a bar of 0.50 and 1.60 for predicting no change"}}, "known_limit": "Against 12 measured cases on GaN and SiC, ten of this method's conduction edges were within about 0.8 eV, as often high as low. MgO's was about 3 eV too low, and that of an oxide of Al and Ti 1.5 eV too high. So a change in the barrier for electrons between insulators was no better than predicting none.", "caveats": ["By our own rule, a cell is partly crystallised if its cations' strongest Bragg peak is over half a perfect crystal's. Glassy ones have 0.15 to 0.4 of it, and some lie between.", "The hybrid's gaps of these glasses can miss those of real films by about 2 eV either way. Silica's is 9.9 eV against a measured 8.9 (Afanas'ev and Stesmans, 2000), and MgO's barriers on GaN are 2.3 eV for holes and 0.1 for electrons, against a measured 1.2 and 2.8 (Supardan and colleagues, 2019)."], "against_photoemission": "This very pair wasn't compared. In the check's SiO₂ on GaN, the barrier for holes is within 0.1 eV of the median of 2 series of measurements (whose values span 1.2 eV). This design may miss by another amount.", "quench_ps": 13.8, "partly_crystallised": false, "strongest_bragg_peak_of_the_cations": 0.176, "barriers_ev": {"electrons": 2.578, "holes": 1.938}, "r2scan_gap_at_one_k_point_ev": 2.308, "largest_force_left_ev_angstrom": 0.069, "structure_from_learned_potential": {"lattice_angstrom": [[9.567, 5.524, 0.0], [-9.567, 5.524, 0.0], [0.0, 0.0, 49.506]], "sites_fractional": [["Ga", 0.998, 0.5018, 0.5661], ["Ga", 0.1583, 0.8409, 0.5653], ["Ga", 0.9921, 0.9869, 0.5731], ["Ga", 0.1635, 0.3336, 0.5669], ["Ga", 0.3282, 0.6746, 0.5652], ["Ga", 0.3304, 0.1621, 0.5644], ["Ga", 0.5006, 0.4931, 0.5646], ["Ga", 0.6597, 0.8278, 0.5666], ["Ga", 0.5057, 0.0016, 0.5657], ["Ga", 0.6676, 0.3302, 0.5644], ["Ga", 0.8258, 0.6644, 0.5689], ["Ga", 0.8372, 0.1684, 0.5686], ["N", 0.1607, 0.6721, 0.5535], ["N", 0.336, 0.998, 0.5532], ["N", 0.1595, 0.1618, 0.5562], ["N", 0.3331, 0.5033, 0.5554], ["N", 0.4987, 0.833, 0.5527], ["N", 0.4973, 0.3267, 0.5517], ["N", 0.6619, 0.662, 0.5531], ["N", 0.8305, 0.9987, 0.5555], ["N", 0.6714, 0.1654, 0.5535], ["N", 0.8308, 0.5019, 0.5543], ["N", 0.9867, 0.8278, 0.5533], ["N", 0.9993, 0.3343, 0.553], ["Ga", 0.1653, 0.6675, 0.5141], ["Ga", 0.334, 0.9993, 0.5139], ["Ga", 0.1637, 0.1647, 0.5154], ["Ga", 0.3332, 0.5003, 0.5147], ["Ga", 0.5008, 0.8334, 0.5138], ["Ga", 0.4997, 0.3324, 0.5131], ["Ga", 0.6672, 0.6667, 0.5143], ["Ga", 0.8339, 0.0004, 0.5158], ["Ga", 0.6682, 0.1661, 0.5142], ["Ga", 0.8335, 0.5017, 0.5146], ["Ga", 0.997, 0.833, 0.5146], ["Ga", 0.9992, 0.3328, 0.5143], ["N", 0.0, 0.5, 0.5014], ["N", 0.1667, 0.8333, 0.5014], ["N", 0.0, 0.0, 0.5014], ["N", 0.1667, 0.3333, 0.5014], ["N", 0.3333, 0.6667, 0.5014], ["N", 0.3333, 0.1667, 0.5014], ["N", 0.5, 0.5, 0.5014], ["N", 0.6667, 0.8333, 0.5014], ["N", 0.5, 0.0, 0.5014], ["N", 0.6667, 0.3333, 0.5014], ["N", 0.8333, 0.6667, 0.5014], ["N", 0.8333, 0.1667, 0.5014], ["Ga", 0.0, 0.5, 0.4618], ["Ga", 0.1667, 0.8333, 0.4618], ["Ga", 0.0, 0.0, 0.4618], ["Ga", 0.1667, 0.3333, 0.4618], ["Ga", 0.3333, 0.6667, 0.4618], ["Ga", 0.3333, 0.1667, 0.4618], ["Ga", 0.5, 0.5, 0.4618], ["Ga", 0.6667, 0.8333, 0.4618], ["Ga", 0.5, 0.0, 0.4618], ["Ga", 0.6667, 0.3333, 0.4618], ["Ga", 0.8333, 0.6667, 0.4618], ["Ga", 0.8333, 0.1667, 0.4618], ["N", 0.1667, 0.6667, 0.4489], ["N", 0.3333, 1.0, 0.4489], ["N", 0.1667, 0.1667, 0.4489], ["N", 0.3333, 0.5, 0.4489], ["N", 0.5, 0.8333, 0.4489], ["N", 0.5, 0.3333, 0.4489], ["N", 0.6667, 0.6667, 0.4489], ["N", 0.8333, 1.0, 0.4489], ["N", 0.6667, 0.1667, 0.4489], ["N", 0.8333, 0.5, 0.4489], ["N", 0.0, 0.8333, 0.4489], ["N", 1.0, 0.3333, 0.4489], ["Ga", 0.1667, 0.6667, 0.4094], ["Ga", 0.3333, 1.0, 0.4094], ["Ga", 0.1667, 0.1667, 0.4094], ["Ga", 0.3333, 0.5, 0.4094], ["Ga", 0.5, 0.8333, 0.4094], ["Ga", 0.5, 0.3333, 0.4094], ["Ga", 0.6667, 0.6667, 0.4094], ["Ga", 0.8333, 1.0, 0.4094], ["Ga", 0.6667, 0.1667, 0.4094], ["Ga", 0.8333, 0.5, 0.4094], ["Ga", 0.0, 0.8333, 0.4094], ["Ga", 1.0, 0.3333, 0.4094], ["N", 0.0, 0.5, 0.3964], ["N", 0.1667, 0.8333, 0.3964], ["N", 0.0, 0.0, 0.3964], ["N", 0.1667, 0.3333, 0.3964], ["N", 0.3333, 0.6667, 0.3964], ["N", 0.3333, 0.1667, 0.3964], ["N", 0.5, 0.5, 0.3964], ["N", 0.6667, 0.8333, 0.3964], ["N", 0.5, 0.0, 0.3964], ["N", 0.6667, 0.3333, 0.3964], ["N", 0.8333, 0.6667, 0.3964], ["N", 0.8333, 0.1667, 0.3964], ["Ga", 0.0, 0.5, 0.3569], ["Ga", 0.1667, 0.8333, 0.3569], ["Ga", 0.0, 0.0, 0.3569], ["Ga", 0.1667, 0.3333, 0.3569], ["Ga", 0.3333, 0.6667, 0.3569], ["Ga", 0.3333, 0.1667, 0.3569], ["Ga", 0.5, 0.5, 0.3569], ["Ga", 0.6667, 0.8333, 0.3569], ["Ga", 0.5, 0.0, 0.3569], ["Ga", 0.6667, 0.3333, 0.3569], ["Ga", 0.8333, 0.6667, 0.3569], ["Ga", 0.8333, 0.1667, 0.3569], ["N", 0.1667, 0.6667, 0.344], ["N", 0.3333, 1.0, 0.344], ["N", 0.1667, 0.1667, 0.344], ["N", 0.3333, 0.5, 0.344], ["N", 0.5, 0.8333, 0.344], ["N", 0.5, 0.3333, 0.344], ["N", 0.6667, 0.6667, 0.344], ["N", 0.8333, 1.0, 0.344], ["N", 0.6667, 0.1667, 0.344], ["N", 0.8333, 0.5, 0.344], ["N", 0.0, 0.8333, 0.344], ["N", 1.0, 0.3333, 0.344], ["H", 0.3333, 1.0, 0.3234], ["H", 0.1667, 0.1667, 0.3234], ["H", 0.3333, 0.5, 0.3234], ["H", 0.5, 0.8333, 0.3234], ["H", 0.6667, 0.6667, 0.3234], ["H", 0.6667, 0.1667, 0.3234], ["H", 0.8333, 0.5, 0.3234], ["H", 0.0, 0.8333, 0.3234], ["H", 1.0, 0.3333, 0.3234], ["Ga", 0.9996, 0.4996, 0.0025], ["Ga", 0.1712, 0.8333, 0.0013], ["Ga", 0.0042, 0.9988, 0.0006], ["Ga", 0.1659, 0.3339, 0.0], ["Ga", 0.3336, 0.6671, 0.0003], ["Ga", 0.3345, 0.1657, 0.0003], ["Ga", 0.4999, 0.5027, 0.9954], ["Ga", 0.6746, 0.8322, 0.9994], ["Ga", 0.5103, 0.0017, 0.0001], ["Ga", 0.6673, 0.3333, 1.0], ["Ga", 0.834, 0.6636, 0.0011], ["Ga", 0.8368, 0.17, 0.0022], ["N", 0.167, 0.6676, 0.0139], ["N", 0.3403, 0.0, 0.0126], ["N", 0.1672, 0.1671, 0.0129], ["N", 0.3326, 0.4998, 0.0121], ["N", 0.5067, 0.8326, 0.0123], ["N", 0.4997, 0.3347, 0.0115], ["N", 0.6662, 0.6635, 0.0129], ["N", 0.839, 0.003, 0.0125], ["N", 0.6711, 0.1697, 0.0144], ["N", 0.8318, 0.4983, 0.0137], ["N", 0.0043, 0.8335, 0.0135], ["N", 0.0017, 0.3331, 0.0147], ["Ga", 0.1671, 0.667, 0.053], ["Ga", 0.3349, 0.0004, 0.0523], ["Ga", 0.1666, 0.167, 0.0524], ["Ga", 0.334, 0.5, 0.0516], ["Ga", 0.5013, 0.8333, 0.052], ["Ga", 0.5002, 0.3347, 0.0514], ["Ga", 0.6654, 0.6653, 0.0519], ["Ga", 0.8338, 0.0001, 0.0524], ["Ga", 0.6671, 0.1675, 0.053], ["Ga", 0.8326, 0.4995, 0.0528], ["Ga", 0.0004, 0.8331, 0.0528], ["Ga", 0.0006, 0.3331, 0.0533], ["N", 0.0, 0.5, 0.0654], ["N", 0.1667, 0.8333, 0.0654], ["N", 0.0, 0.0, 0.0654], ["N", 0.1667, 0.3333, 0.0654], ["N", 0.3333, 0.6667, 0.0654], ["N", 0.3333, 0.1667, 0.0654], ["N", 0.5, 0.5, 0.0654], ["N", 0.6667, 0.8333, 0.0654], ["N", 0.5, 0.0, 0.0654], ["N", 0.6667, 0.3333, 0.0654], ["N", 0.8333, 0.6667, 0.0654], ["N", 0.8333, 0.1667, 0.0654], ["Ga", 0.0, 0.5, 0.1049], ["Ga", 0.1667, 0.8333, 0.1049], ["Ga", 0.0, 0.0, 0.1049], ["Ga", 0.1667, 0.3333, 0.1049], ["Ga", 0.3333, 0.6667, 0.1049], ["Ga", 0.3333, 0.1667, 0.1049], ["Ga", 0.5, 0.5, 0.1049], ["Ga", 0.6667, 0.8333, 0.1049], ["Ga", 0.5, 0.0, 0.1049], ["Ga", 0.6667, 0.3333, 0.1049], ["Ga", 0.8333, 0.6667, 0.1049], ["Ga", 0.8333, 0.1667, 0.1049], ["N", 0.1667, 0.6667, 0.1179], ["N", 0.3333, 1.0, 0.1179], ["N", 0.1667, 0.1667, 0.1179], ["N", 0.3333, 0.5, 0.1179], ["N", 0.5, 0.8333, 0.1179], ["N", 0.5, 0.3333, 0.1179], ["N", 0.6667, 0.6667, 0.1179], ["N", 0.8333, 1.0, 0.1179], ["N", 0.6667, 0.1667, 0.1179], ["N", 0.8333, 0.5, 0.1179], ["N", 0.0, 0.8333, 0.1179], ["N", 1.0, 0.3333, 0.1179], ["Ga", 0.1667, 0.6667, 0.1574], ["Ga", 0.3333, 1.0, 0.1574], ["Ga", 0.1667, 0.1667, 0.1574], ["Ga", 0.3333, 0.5, 0.1574], ["Ga", 0.5, 0.8333, 0.1574], ["Ga", 0.5, 0.3333, 0.1574], ["Ga", 0.6667, 0.6667, 0.1574], ["Ga", 0.8333, 1.0, 0.1574], ["Ga", 0.6667, 0.1667, 0.1574], ["Ga", 0.8333, 0.5, 0.1574], ["Ga", 0.0, 0.8333, 0.1574], ["Ga", 1.0, 0.3333, 0.1574], ["N", 0.0, 0.5, 0.1703], ["N", 0.1667, 0.8333, 0.1703], ["N", 0.0, 0.0, 0.1703], ["N", 0.1667, 0.3333, 0.1703], ["N", 0.3333, 0.6667, 0.1703], ["N", 0.3333, 0.1667, 0.1703], ["N", 0.5, 0.5, 0.1703], ["N", 0.6667, 0.8333, 0.1703], ["N", 0.5, 0.0, 0.1703], ["N", 0.6667, 0.3333, 0.1703], ["N", 0.8333, 0.6667, 0.1703], ["N", 0.8333, 0.1667, 0.1703], ["Ga", 0.0, 0.5, 0.2098], ["Ga", 0.1667, 0.8333, 0.2098], ["Ga", 0.0, 0.0, 0.2098], ["Ga", 0.1667, 0.3333, 0.2098], ["Ga", 0.3333, 0.6667, 0.2098], ["Ga", 0.3333, 0.1667, 0.2098], ["Ga", 0.5, 0.5, 0.2098], ["Ga", 0.6667, 0.8333, 0.2098], ["Ga", 0.5, 0.0, 0.2098], ["Ga", 0.6667, 0.3333, 0.2098], ["Ga", 0.8333, 0.6667, 0.2098], ["Ga", 0.8333, 0.1667, 0.2098], ["N", 0.1667, 0.6667, 0.2228], ["N", 0.3333, 1.0, 0.2228], ["N", 0.1667, 0.1667, 0.2228], ["N", 0.3333, 0.5, 0.2228], ["N", 0.5, 0.8333, 0.2228], ["N", 0.5, 0.3333, 0.2228], ["N", 0.6667, 0.6667, 0.2228], ["N", 0.8333, 1.0, 0.2228], ["N", 0.6667, 0.1667, 0.2228], ["N", 0.8333, 0.5, 0.2228], ["N", 0.0, 0.8333, 0.2228], ["N", 1.0, 0.3333, 0.2228], ["H", 0.3333, 1.0, 0.2434], ["H", 0.1667, 0.1667, 0.2434], ["H", 0.3333, 0.5, 0.2434], ["H", 0.5, 0.8333, 0.2434], ["H", 0.6667, 0.6667, 0.2434], ["H", 0.6667, 0.1667, 0.2434], ["H", 0.8333, 0.5, 0.2434], ["H", 0.0, 0.8333, 0.2434], ["H", 1.0, 0.3333, 0.2434], ["O", 0.027, 0.4046, 0.6992], ["O", 0.7359, 0.8451, 0.964], ["O", 0.5344, 0.7659, 0.6874], ["O", 0.025, 0.501, 0.7478], ["Si", 0.7135, 0.5214, 0.8116], ["O", 0.1536, 0.3148, 0.831], ["Si", 0.1269, 0.4173, 0.6741], ["Si", 0.2387, 0.024, 0.6206], ["O", 0.5716, 0.7389, 0.7999], ["O", 0.848, 0.6781, 0.8105], ["O", 0.6952, 0.1878, 0.92], ["O", 0.5233, 0.9891, 0.6032], ["O", 0.1057, 0.7235, 0.8119], ["O", 0.7547, 0.0845, 0.8772], ["Si", 0.0171, 0.9725, 0.8448], ["O", 0.5689, 0.5253, 0.8916], ["Si", 0.5139, 0.3133, 0.6136], ["Si", 0.3656, 0.9863, 0.7031], ["O", 0.535, 0.1263, 0.7776], ["O", 0.1866, 0.0756, 0.6449], ["O", 0.1304, 0.6546, 0.9256], ["O", 0.9145, 0.2287, 0.7418], ["O", 0.1611, 0.1033, 0.8546], ["Ba", 0.9758, 0.3959, 0.8385], ["Si", 0.1731, 0.9917, 0.9488], ["O", 0.3257, 0.848, 0.7807], ["O", 0.0085, 0.8217, 0.8532], ["Si", 0.5216, 0.4956, 0.861], ["Ba", 0.0846, 0.751, 0.7399], ["Si", 0.7545, 0.0168, 0.8482], ["O", 0.7555, 0.757, 0.7013], ["O", 0.3004, 0.9242, 0.6303], ["O", 0.1505, 0.3543, 0.604], ["Si", 0.3935, 0.0035, 0.7665], ["O", 0.4972, 0.4392, 0.601], ["O", 0.4818, 0.5097, 0.9598], ["Si", 0.7783, 0.7271, 0.7334], ["O", 0.6394, 0.491, 0.8411], ["O", 0.9065, 0.956, 0.6076], ["Ba", 0.8789, 0.0404, 0.7763], ["Si", 0.2507, 0.2553, 0.8383], ["O", 0.6689, 0.3085, 0.9631], ["O", 0.2819, 0.5356, 0.908], ["O", 0.2608, 0.5843, 0.6719], ["O", 0.0136, 0.3789, 0.9203], ["O", 0.263, 0.0393, 0.771], ["O", 0.3213, 0.6994, 0.9648], ["O", 0.5022, 0.1099, 0.6894], ["Ba", 0.5555, 0.1865, 0.8303], ["O", 0.3938, 0.9673, 0.7353], ["O", 0.8271, 0.7839, 0.9191], ["O", 0.2257, 0.9976, 0.7027], ["O", 0.5221, 0.2973, 0.645], ["Si", 0.4974, 0.7328, 0.8291], ["O", 0.2859, 0.1318, 0.9644], ["Ba", 0.8189, 0.5389, 0.9104], ["O", 0.0306, 0.9401, 0.8118], ["Si", 0.2785, 0.3777, 0.7586], ["Si", 0.136, 0.5321, 0.906], ["O", 0.3822, 0.3394, 0.8589], ["O", 0.645, 0.3071, 0.601], ["O", 0.5734, 0.03, 0.965], ["Si", 0.6439, 0.7127, 0.6765], ["O", 0.8749, 0.9704, 0.8505], ["O", 0.4446, 0.8178, 0.6464], ["O", 0.7495, 0.8048, 0.6506], ["Si", 0.0356, 0.3803, 0.7321], ["O", 0.1882, 0.3149, 0.6754], ["Si", 0.5491, 0.6213, 0.7775], ["O", 0.0068, 0.4918, 0.6027], ["O", 0.1386, 0.9398, 0.5953], ["O", 0.3856, 0.8625, 0.923], ["O", 0.3437, 0.7159, 0.8238], ["O", 0.5185, 0.0941, 0.8783], ["O", 0.1953, 0.3957, 0.7343], ["O", 0.0778, 0.5552, 0.8781], ["O", 0.3272, 0.9475, 0.8303], ["O", 0.6361, 0.7004, 0.7507], ["O", 0.7615, 0.3277, 0.8736], ["Si", 0.0116, 0.3585, 0.6145], ["O", 0.3296, 0.2252, 0.8115], ["Ba", 0.7406, 0.3494, 0.7532], ["Si", 0.6824, 0.1779, 0.952], ["O", 0.1947, 0.857, 0.9613], ["Ba", 0.4073, 0.2988, 0.6874], ["Ba", 0.2676, 0.8981, 0.8823], ["O", 0.8093, 0.6843, 0.6057], ["Si", 0.2827, 0.8145, 0.8126], ["O", 0.3807, 0.306, 0.7557], ["Ba", 0.3901, 0.5479, 0.6279], ["Si", 0.394, 0.8605, 0.6188], ["Si", 0.0031, 0.7821, 0.8206], ["Ba", 0.023, 0.02, 0.681], ["O", 0.6034, 0.5199, 0.7893], ["O", 0.3802, 0.5278, 0.7724], ["O", 0.7857, 0.1165, 0.8228], ["O", 0.0118, 0.9523, 0.9615], ["Si", 0.2652, 0.7682, 0.9432], ["O", 0.7611, 0.4115, 0.8047], ["O", 0.3234, 0.8256, 0.6929], ["O", 0.365, 0.1668, 0.6031], ["O", 0.6006, 0.8743, 0.8452], ["O", 0.8448, 0.2064, 0.9622], ["O", 0.9125, 0.8695, 0.7435], ["Si", 0.8498, 0.8103, 0.9502], ["Ba", 0.5393, 0.7305, 0.9226], ["Si", 0.0016, 0.35, 0.9524], ["O", 0.3193, 0.7185, 0.6014], ["O", 0.8682, 0.2144, 0.606], ["Si", 0.3876, 0.747, 0.6762], ["O", 0.8028, 0.5964, 0.7355], ["O", 0.9967, 0.4782, 0.9664], ["Si", 0.2855, 0.1884, 0.78], ["O", 0.48, 0.6033, 0.8467], ["O", 0.0219, 0.3773, 0.6476], ["O", 0.183, 0.0117, 0.9177], ["O", 0.6311, 0.7795, 0.6031], ["O", 0.1194, 0.3148, 0.9634], ["Ba", 0.6687, 0.1724, 0.6457], ["Si", 0.7782, 0.8053, 0.6169], ["Si", 0.6785, 0.1752, 0.8872], ["O", 0.1634, 0.2338, 0.7758], ["O", 0.5483, 0.554, 0.6689], ["O", 0.8506, 0.6774, 0.9644], ["Ba", 0.3308, 0.3364, 0.924]]}, "structure_after_r2scan": {"lattice_angstrom": [[9.567, 5.524, 0.0], [-9.567, 5.524, 0.0], [0.0, 0.0, 49.506]], "sites_fractional": [["Ga", 0.9982, 0.5016, 0.5662], ["Ga", 0.1585, 0.8413, 0.5654], ["Ga", 0.992, 0.986, 0.5732], ["Ga", 0.163, 0.333, 0.5668], ["Ga", 0.3283, 0.6745, 0.5653], ["Ga", 0.3307, 0.1619, 0.5644], ["Ga", 0.5006, 0.4933, 0.5646], ["Ga", 0.6598, 0.8276, 0.5667], ["Ga", 0.5053, 0.0006, 0.566], ["Ga", 0.6676, 0.3299, 0.5642], ["Ga", 0.8256, 0.6637, 0.5687], ["Ga", 0.8372, 0.1682, 0.5685], ["N", 0.1608, 0.6723, 0.5536], ["N", 0.3362, 0.9979, 0.5533], ["N", 0.1599, 0.1616, 0.5562], ["N", 0.3328, 0.5032, 0.5554], ["N", 0.4989, 0.8328, 0.5528], ["N", 0.4973, 0.3267, 0.5517], ["N", 0.662, 0.662, 0.5531], ["N", 0.8307, 0.9983, 0.5557], ["N", 0.6708, 0.1645, 0.5536], ["N", 0.831, 0.5013, 0.5542], ["N", 0.9871, 0.8277, 0.5533], ["N", 0.9992, 0.3341, 0.553], ["Ga", 0.1652, 0.6675, 0.5142], ["Ga", 0.3342, 0.9993, 0.5139], ["Ga", 0.1636, 0.1647, 0.5155], ["Ga", 0.3331, 0.5004, 0.5147], ["Ga", 0.5009, 0.8336, 0.5139], ["Ga", 0.4998, 0.3324, 0.5131], ["Ga", 0.6672, 0.6667, 0.5142], ["Ga", 0.8339, 0.0003, 0.5159], ["Ga", 0.668, 0.1659, 0.5142], ["Ga", 0.8336, 0.5018, 0.5146], ["Ga", 0.997, 0.833, 0.5146], ["Ga", 0.9991, 0.3328, 0.5142], ["N", 0.0, 0.5, 0.5014], ["N", 0.1667, 0.8333, 0.5014], ["N", 0.0, 0.0, 0.5014], ["N", 0.1667, 0.3333, 0.5014], ["N", 0.3333, 0.6667, 0.5014], ["N", 0.3333, 0.1667, 0.5014], ["N", 0.5, 0.5, 0.5014], ["N", 0.6667, 0.8333, 0.5014], ["N", 0.5, 0.0, 0.5014], ["N", 0.6667, 0.3333, 0.5014], ["N", 0.8333, 0.6667, 0.5014], ["N", 0.8333, 0.1667, 0.5014], ["Ga", 0.0, 0.5, 0.4618], ["Ga", 0.1667, 0.8333, 0.4618], ["Ga", 0.0, 0.0, 0.4618], ["Ga", 0.1667, 0.3333, 0.4618], ["Ga", 0.3333, 0.6667, 0.4618], ["Ga", 0.3333, 0.1667, 0.4618], ["Ga", 0.5, 0.5, 0.4618], ["Ga", 0.6667, 0.8333, 0.4618], ["Ga", 0.5, 0.0, 0.4618], ["Ga", 0.6667, 0.3333, 0.4618], ["Ga", 0.8333, 0.6667, 0.4618], ["Ga", 0.8333, 0.1667, 0.4618], ["N", 0.1667, 0.6667, 0.4489], ["N", 0.3333, 1.0, 0.4489], ["N", 0.1667, 0.1667, 0.4489], ["N", 0.3333, 0.5, 0.4489], ["N", 0.5, 0.8333, 0.4489], ["N", 0.5, 0.3333, 0.4489], ["N", 0.6667, 0.6667, 0.4489], ["N", 0.8333, 1.0, 0.4489], ["N", 0.6667, 0.1667, 0.4489], ["N", 0.8333, 0.5, 0.4489], ["N", 0.0, 0.8333, 0.4489], ["N", 1.0, 0.3333, 0.4489], ["Ga", 0.1667, 0.6667, 0.4094], ["Ga", 0.3333, 1.0, 0.4094], ["Ga", 0.1667, 0.1667, 0.4094], ["Ga", 0.3333, 0.5, 0.4094], ["Ga", 0.5, 0.8333, 0.4094], ["Ga", 0.5, 0.3333, 0.4094], ["Ga", 0.6667, 0.6667, 0.4094], ["Ga", 0.8333, 1.0, 0.4094], ["Ga", 0.6667, 0.1667, 0.4094], ["Ga", 0.8333, 0.5, 0.4094], ["Ga", 0.0, 0.8333, 0.4094], ["Ga", 1.0, 0.3333, 0.4094], ["N", 0.0, 0.5, 0.3964], ["N", 0.1667, 0.8333, 0.3964], ["N", 0.0, 0.0, 0.3964], ["N", 0.1667, 0.3333, 0.3964], ["N", 0.3333, 0.6667, 0.3964], ["N", 0.3333, 0.1667, 0.3964], ["N", 0.5, 0.5, 0.3964], ["N", 0.6667, 0.8333, 0.3964], ["N", 0.5, 0.0, 0.3964], ["N", 0.6667, 0.3333, 0.3964], ["N", 0.8333, 0.6667, 0.3964], ["N", 0.8333, 0.1667, 0.3964], ["Ga", 0.0, 0.5, 0.3569], ["Ga", 0.1667, 0.8333, 0.3569], ["Ga", 0.0, 0.0, 0.3569], ["Ga", 0.1667, 0.3333, 0.3569], ["Ga", 0.3333, 0.6667, 0.3569], ["Ga", 0.3333, 0.1667, 0.3569], ["Ga", 0.5, 0.5, 0.3569], ["Ga", 0.6667, 0.8333, 0.3569], ["Ga", 0.5, 0.0, 0.3569], ["Ga", 0.6667, 0.3333, 0.3569], ["Ga", 0.8333, 0.6667, 0.3569], ["Ga", 0.8333, 0.1667, 0.3569], ["N", 0.1667, 0.6667, 0.344], ["N", 0.3333, 1.0, 0.344], ["N", 0.1667, 0.1667, 0.344], ["N", 0.3333, 0.5, 0.344], ["N", 0.5, 0.8333, 0.344], ["N", 0.5, 0.3333, 0.344], ["N", 0.6667, 0.6667, 0.344], ["N", 0.8333, 1.0, 0.344], ["N", 0.6667, 0.1667, 0.344], ["N", 0.8333, 0.5, 0.344], ["N", 0.0, 0.8333, 0.344], ["N", 1.0, 0.3333, 0.344], ["H", 0.3333, 1.0, 0.3234], ["H", 0.1667, 0.1667, 0.3234], ["H", 0.3333, 0.5, 0.3234], ["H", 0.5, 0.8333, 0.3234], ["H", 0.6667, 0.6667, 0.3234], ["H", 0.6667, 0.1667, 0.3234], ["H", 0.8333, 0.5, 0.3234], ["H", 0.0, 0.8333, 0.3234], ["H", 1.0, 0.3333, 0.3234], ["Ga", 0.0004, 0.5009, 0.0025], ["Ga", 0.172, 0.8349, 0.0013], ["Ga", 0.005, 0.0003, 0.0007], ["Ga", 0.1663, 0.3349, 0.9999], ["Ga", 0.3343, 0.6688, 0.0001], ["Ga", 0.3352, 0.1671, 0.0002], ["Ga", 0.5004, 0.5038, 0.9953], ["Ga", 0.6754, 0.8335, 0.9994], ["Ga", 0.5112, 0.0032, 0.9999], ["Ga", 0.6677, 0.3348, 0.0], ["Ga", 0.8347, 0.665, 0.0009], ["Ga", 0.8375, 0.1713, 0.0021], ["N", 0.1678, 0.6692, 0.0138], ["N", 0.3411, 0.0014, 0.0125], ["N", 0.1679, 0.1683, 0.0128], ["N", 0.3331, 0.5012, 0.012], ["N", 0.5077, 0.8342, 0.0122], ["N", 0.5003, 0.3358, 0.0115], ["N", 0.6673, 0.6649, 0.0128], ["N", 0.84, 0.0044, 0.0125], ["N", 0.6721, 0.1709, 0.0143], ["N", 0.8327, 0.4998, 0.0136], ["N", 0.0052, 0.835, 0.0134], ["N", 0.0023, 0.3342, 0.0146], ["Ga", 0.1672, 0.6672, 0.0529], ["Ga", 0.335, 0.0006, 0.0523], ["Ga", 0.1667, 0.1673, 0.0524], ["Ga", 0.334, 0.5001, 0.0516], ["Ga", 0.5014, 0.8335, 0.0519], ["Ga", 0.5002, 0.3349, 0.0514], ["Ga", 0.6655, 0.6654, 0.0519], ["Ga", 0.8339, 0.0003, 0.0524], ["Ga", 0.6672, 0.1676, 0.053], ["Ga", 0.8326, 0.4997, 0.0527], ["Ga", 0.0004, 0.8332, 0.0527], ["Ga", 0.0007, 0.3332, 0.0533], ["N", 0.0, 0.5, 0.0654], ["N", 0.1667, 0.8333, 0.0654], ["N", 0.0, 0.0, 0.0654], ["N", 0.1667, 0.3333, 0.0654], ["N", 0.3333, 0.6667, 0.0654], ["N", 0.3333, 0.1667, 0.0654], ["N", 0.5, 0.5, 0.0654], ["N", 0.6667, 0.8333, 0.0654], ["N", 0.5, 0.0, 0.0654], ["N", 0.6667, 0.3333, 0.0654], ["N", 0.8333, 0.6667, 0.0654], ["N", 0.8333, 0.1667, 0.0654], ["Ga", 0.0, 0.5, 0.1049], ["Ga", 0.1667, 0.8333, 0.1049], ["Ga", 0.0, 0.0, 0.1049], ["Ga", 0.1667, 0.3333, 0.1049], ["Ga", 0.3333, 0.6667, 0.1049], ["Ga", 0.3333, 0.1667, 0.1049], ["Ga", 0.5, 0.5, 0.1049], ["Ga", 0.6667, 0.8333, 0.1049], ["Ga", 0.5, 0.0, 0.1049], ["Ga", 0.6667, 0.3333, 0.1049], ["Ga", 0.8333, 0.6667, 0.1049], ["Ga", 0.8333, 0.1667, 0.1049], ["N", 0.1667, 0.6667, 0.1179], ["N", 0.3333, 1.0, 0.1179], ["N", 0.1667, 0.1667, 0.1179], ["N", 0.3333, 0.5, 0.1179], ["N", 0.5, 0.8333, 0.1179], ["N", 0.5, 0.3333, 0.1179], ["N", 0.6667, 0.6667, 0.1179], ["N", 0.8333, 1.0, 0.1179], ["N", 0.6667, 0.1667, 0.1179], ["N", 0.8333, 0.5, 0.1179], ["N", 0.0, 0.8333, 0.1179], ["N", 1.0, 0.3333, 0.1179], ["Ga", 0.1667, 0.6667, 0.1574], ["Ga", 0.3333, 1.0, 0.1574], ["Ga", 0.1667, 0.1667, 0.1574], ["Ga", 0.3333, 0.5, 0.1574], ["Ga", 0.5, 0.8333, 0.1574], ["Ga", 0.5, 0.3333, 0.1574], ["Ga", 0.6667, 0.6667, 0.1574], ["Ga", 0.8333, 1.0, 0.1574], ["Ga", 0.6667, 0.1667, 0.1574], ["Ga", 0.8333, 0.5, 0.1574], ["Ga", 0.0, 0.8333, 0.1574], ["Ga", 1.0, 0.3333, 0.1574], ["N", 0.0, 0.5, 0.1703], ["N", 0.1667, 0.8333, 0.1703], ["N", 0.0, 0.0, 0.1703], ["N", 0.1667, 0.3333, 0.1703], ["N", 0.3333, 0.6667, 0.1703], ["N", 0.3333, 0.1667, 0.1703], ["N", 0.5, 0.5, 0.1703], ["N", 0.6667, 0.8333, 0.1703], ["N", 0.5, 0.0, 0.1703], ["N", 0.6667, 0.3333, 0.1703], ["N", 0.8333, 0.6667, 0.1703], ["N", 0.8333, 0.1667, 0.1703], ["Ga", 0.0, 0.5, 0.2098], ["Ga", 0.1667, 0.8333, 0.2098], ["Ga", 0.0, 0.0, 0.2098], ["Ga", 0.1667, 0.3333, 0.2098], ["Ga", 0.3333, 0.6667, 0.2098], ["Ga", 0.3333, 0.1667, 0.2098], ["Ga", 0.5, 0.5, 0.2098], ["Ga", 0.6667, 0.8333, 0.2098], ["Ga", 0.5, 0.0, 0.2098], ["Ga", 0.6667, 0.3333, 0.2098], ["Ga", 0.8333, 0.6667, 0.2098], ["Ga", 0.8333, 0.1667, 0.2098], ["N", 0.1667, 0.6667, 0.2228], ["N", 0.3333, 1.0, 0.2228], ["N", 0.1667, 0.1667, 0.2228], ["N", 0.3333, 0.5, 0.2228], ["N", 0.5, 0.8333, 0.2228], ["N", 0.5, 0.3333, 0.2228], ["N", 0.6667, 0.6667, 0.2228], ["N", 0.8333, 1.0, 0.2228], ["N", 0.6667, 0.1667, 0.2228], ["N", 0.8333, 0.5, 0.2228], ["N", 0.0, 0.8333, 0.2228], ["N", 1.0, 0.3333, 0.2228], ["H", 0.3333, 1.0, 0.2434], ["H", 0.1667, 0.1667, 0.2434], ["H", 0.3333, 0.5, 0.2434], ["H", 0.5, 0.8333, 0.2434], ["H", 0.6667, 0.6667, 0.2434], ["H", 0.6667, 0.1667, 0.2434], ["H", 0.8333, 0.5, 0.2434], ["H", 0.0, 0.8333, 0.2434], ["H", 1.0, 0.3333, 0.2434], ["O", 0.022, 0.4075, 0.6993], ["O", 0.7371, 0.8476, 0.964], ["O", 0.5334, 0.7616, 0.6873], ["O", 0.0311, 0.5198, 0.7471], ["Si", 0.725, 0.5442, 0.8119], ["O", 0.1688, 0.3389, 0.8297], ["Si", 0.1216, 0.4128, 0.6748], ["Si", 0.2415, 0.0258, 0.6206], ["O", 0.5724, 0.746, 0.8004], ["O", 0.8581, 0.701, 0.8079], ["O", 0.6969, 0.1941, 0.9199], ["O", 0.5215, 0.9863, 0.6036], ["O", 0.1157, 0.7454, 0.8097], ["O", 0.7631, 0.0973, 0.8772], ["Si", 0.0259, 0.9914, 0.8436], ["O", 0.5681, 0.5317, 0.8922], ["Si", 0.5156, 0.3151, 0.6136], ["Si", 0.3633, 0.9812, 0.7026], ["O", 0.5391, 0.1479, 0.7776], ["O", 0.1938, 0.0815, 0.645], ["O", 0.1306, 0.6577, 0.9259], ["O", 0.9144, 0.2471, 0.7435], ["O", 0.1685, 0.1235, 0.8536], ["Ba", 0.9805, 0.409, 0.838], ["Si", 0.1749, 0.9943, 0.9487], ["O", 0.3422, 0.8672, 0.7804], ["O", 0.0176, 0.84, 0.8514], ["Si", 0.5299, 0.5133, 0.8611], ["Ba", 0.0869, 0.769, 0.7417], ["Si", 0.7612, 0.0323, 0.8478], ["O", 0.7532, 0.7537, 0.7011], ["O", 0.2981, 0.9218, 0.6302], ["O", 0.1493, 0.3527, 0.604], ["Si", 0.403, 0.0207, 0.7658], ["O", 0.4964, 0.4395, 0.6008], ["O", 0.4844, 0.5109, 0.9596], ["Si", 0.779, 0.7389, 0.7337], ["O", 0.6593, 0.528, 0.842], ["O", 0.9054, 0.9523, 0.6079], ["Ba", 0.8766, 0.0529, 0.7757], ["Si", 0.2611, 0.2733, 0.8366], ["O", 0.6701, 0.3117, 0.9631], ["O", 0.2823, 0.5393, 0.9084], ["O", 0.2596, 0.5775, 0.6725], ["O", 0.0139, 0.3823, 0.9201], ["O", 0.2662, 0.0484, 0.7694], ["O", 0.3235, 0.7031, 0.9647], ["O", 0.4918, 0.0998, 0.6862], ["Ba", 0.5586, 0.2074, 0.8308], ["O", 0.4101, 0.9877, 0.7346], ["O", 0.8308, 0.7895, 0.919], ["O", 0.2192, 0.9852, 0.7029], ["O", 0.5236, 0.2994, 0.6449], ["Si", 0.5013, 0.7461, 0.8295], ["O", 0.2876, 0.1347, 0.9642], ["Ba", 0.8179, 0.5416, 0.9114], ["O", 0.0405, 0.9619, 0.8105], ["Si", 0.2785, 0.3871, 0.7581], ["Si", 0.1369, 0.5362, 0.9062], ["O", 0.3983, 0.3543, 0.8561], ["O", 0.6467, 0.3092, 0.6009], ["O", 0.5734, 0.0333, 0.9647], ["Si", 0.6411, 0.7068, 0.6765], ["O", 0.8821, 0.9861, 0.8493], ["O", 0.437, 0.8118, 0.647], ["O", 0.747, 0.7984, 0.6505], ["Si", 0.0366, 0.3945, 0.7323], ["O", 0.1742, 0.3034, 0.677], ["Si", 0.5502, 0.6292, 0.7779], ["O", 0.0077, 0.4919, 0.6027], ["O", 0.1399, 0.9421, 0.5954], ["O", 0.3859, 0.8653, 0.9227], ["O", 0.3491, 0.7328, 0.8241], ["O", 0.5232, 0.0998, 0.8778], ["O", 0.1957, 0.4095, 0.7343], ["O", 0.0824, 0.5627, 0.8782], ["O", 0.3335, 0.9653, 0.8298], ["O", 0.6361, 0.7089, 0.751], ["O", 0.763, 0.3374, 0.8738], ["Si", 0.0111, 0.358, 0.6146], ["O", 0.3329, 0.2359, 0.8098], ["Ba", 0.7491, 0.3699, 0.7546], ["Si", 0.6834, 0.1814, 0.9518], ["O", 0.1966, 0.8601, 0.9612], ["Ba", 0.3966, 0.2877, 0.6864], ["Ba", 0.2715, 0.9024, 0.8817], ["O", 0.8066, 0.6807, 0.6055], ["Si", 0.2926, 0.8337, 0.8119], ["O", 0.3803, 0.3152, 0.7543], ["Ba", 0.3868, 0.5445, 0.6282], ["Si", 0.3919, 0.8576, 0.6192], ["Si", 0.0126, 0.8032, 0.8188], ["Ba", 0.0161, 0.0079, 0.6801], ["O", 0.6073, 0.5301, 0.79], ["O", 0.3817, 0.5344, 0.7727], ["O", 0.7918, 0.1347, 0.8228], ["O", 0.0138, 0.9551, 0.9613], ["Si", 0.2666, 0.7717, 0.9431], ["O", 0.7724, 0.4328, 0.8063], ["O", 0.3233, 0.818, 0.6949], ["O", 0.3682, 0.1669, 0.6029], ["O", 0.608, 0.89, 0.8445], ["O", 0.8455, 0.2089, 0.962], ["O", 0.91, 0.8883, 0.7418], ["Si", 0.8521, 0.8143, 0.9502], ["Ba", 0.5407, 0.7331, 0.923], ["Si", 0.002, 0.3522, 0.9523], ["O", 0.3188, 0.7166, 0.6015], ["O", 0.868, 0.2144, 0.6058], ["Si", 0.3848, 0.7411, 0.677], ["O", 0.8111, 0.6142, 0.7377], ["O", 0.9979, 0.4803, 0.9664], ["Si", 0.2869, 0.1969, 0.7786], ["O", 0.4813, 0.6193, 0.8485], ["O", 0.0217, 0.3767, 0.6477], ["O", 0.185, 0.0127, 0.9175], ["O", 0.6301, 0.7788, 0.6031], ["O", 0.1203, 0.3175, 0.9631], ["Ba", 0.6668, 0.1713, 0.6453], ["Si", 0.776, 0.8015, 0.6169], ["Si", 0.6827, 0.1838, 0.8869], ["O", 0.1634, 0.2408, 0.7747], ["O", 0.5446, 0.5478, 0.6691], ["O", 0.8512, 0.6801, 0.9642], ["Ba", 0.3295, 0.339, 0.924]]}, "definitions": "The barrier for holes is the channel's valence edge less the insulator's, and that for electrons is the insulator's conduction edge less the channel's. By our own rule, the glass's valence edge passes over one filled level for every 20 anions, which in oxides usually puts it 0.2 to 0.7 eV under the highest, and with nitrogen can put it further. Its conduction edge passes over up to as many empty levels that are spread over fewer than ten atoms.", "run_times": ["r²SCAN and HSE06 on the channel's crystal (4 atoms): 11 s on 16 vCPUs (Intel Xeon).", "melt, quench and vibrations of the glass with PET-MAD, 6 runs (108 atoms): 2,152 to 2,339 s each on 4 vCPUs (AMD EPYC).", "r²SCAN relaxation of the glass in the DFT code, 6 runs (108 atoms): 234 to 599 s each on 16 vCPUs (AMD EPYC).", "levels of the glass in the DFT code, once with HSE06 and twice with dielectric-dependent PBE0, 6 runs (108 atoms): 282 to 669 s each on 16 vCPUs (AMD EPYC, Intel Xeon).", "melt and quench of the insulator on the channel with PET-MAD, 10 runs (293 atoms): 601 to 5,399 s each on 16 vCPUs (AMD EPYC, Intel Xeon).", "r²SCAN relaxation of the stack in the DFT code, 10 runs (383 atoms): 411 to 1,844 s each on 16 vCPUs (AMD EPYC, Intel Xeon)."]}